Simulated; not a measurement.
{"formula": "Ta2RhCu", "space_group": "P4mm", "property": "Bader charges", "method": {"name": "r²SCAN, with Bader's analysis of the density", "program": "our DFT code", "known_error": "In our tests on over 100 crystals, our DFT code's and VASP's mean charges of an element differed by 0.01 e in the median, and by about 0.3 e at most, in perchlorates, where our DFT code's match a calculation with all the electrons."}, "notes": ["Sites are numbered by element in the order of the structure's list, and are given only where an element's atoms differ by 0.05 e or more.", "A Bader charge is not an oxidation state: in a salt it's usually smaller, and in an alloy it also counts how the atoms share the space.", "Our own script averages the atoms' charges, and gives any maximum of the density on a bond between two like atoms of a non-metal or metalloid to those atoms.", "Electrons between the atoms, as in an electride, count as an atom's unless the density has a maximum there.", "The values leave out spin–orbit coupling."], "structure": {"cell": {"a": 3.211, "c": 5.976}, "sites": [["Ta", "1a", 0, 0, 0], ["Ta", "1b", 0.5, 0.5, 0.2991], ["Rh", "1a", 0, 0, 0.5361], ["Cu", "1b", 0.5, 0.5, 0.7723]], "relaxed_in": "r²SCAN", "starting_structure": "a calculated one from the Alexandria database"}, "values": {"mean_charges_e": {"Ta": 0.72, "Rh": -0.98, "Cu": -0.46}, "charges_of_unlike_sites_e": {"Ta1": 0.59, "Ta2": 0.85}, "mean_basin_volumes_Å3": {"Ta": 15.5, "Rh": 17.5, "Cu": 13.1}}, "ground_state": {"method": "r²SCAN", "program": "our DFT code", "energy_above_hull_meV_per_atom": 67, "magnetic_order": "none"}, "run_times": {"this_property": ["Our DFT code, r²SCAN single point with Bader charges (4 atoms, 3,388 k-points): 39 s on 4 vCPUs (AMD EPYC)."]}}